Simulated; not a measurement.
{"formula": "LiOsF6", "space_group": "R-3", "property": "Mössbauer parameters", "of": {"nucleus": "189Os"}, "method": {"name": "r²SCAN", "program": "dft", "known_error": "These runs use the DFT code's usual PAW data, as the ground state did."}, "notes": ["The parameters are for atoms at rest. Velocities are for the γ ray of 36.2 keV. The coupling is eQVzz, for the ground level's tabulated quadrupole moment Q of +860 mb (Stone, IAEA, INDC(NDS)-0833, 2021).", "The hyperfine field rests on the calculated magnetic order, leaves out its orbital and dipolar parts, which can be as large, and isn't given as a value. It has hardly been tested at this nucleus, and may be several times off.", "The isomer shift is against a source of ¹⁸⁹Ir, from the density at the nucleus by a straight line that is fitted to the measured shifts of 5 sites. So few sites, none of them in an alloy, make the known error itself unsure, and three of them are complex ions, which we calculated in salts of our own choice. We haven't compared this nucleus's calculated couplings with measured ones.", "Spin–orbit coupling is left out, which can move the gradients at and beside Os. In our tests it moved some heavy elements' by next to nothing, and Bi's in Bi₂Se₃ by over half.", "The gradients are those of the magnetic state, whose order, uneven filling of the orbitals or slight distortion can give a site a gradient or an asymmetry that the structure's symmetry forbids.", "The gradient at Os depends on how its open d shell is filled, which spin–orbit coupling, left out here, can change. In our tests on four salts of Fe with nearly degenerate d orbitals, the splittings were mostly 1.6 to 3 times too large.", "The remaining notes are on the crystal's structure and ground state.", "With spin–orbit coupling a gap in r²SCAN is usually too narrow, so it needn't be nearer the real one than the gap without.", "The magnetic orders were compared without spin–orbit coupling, which is strong on Os, and can change which is lowest.", "r²SCAN can choose the wrong magnetic order, or give one to a crystal that really has none."], "caution": "The crystal's structure or ground state is in some doubt; see the notes after the results.", "structure": {"cell": {"a": 5.052, "c": 13.583}, "sites": [["Li", "3a", 0, 0, 0], ["Os", "3b", 0, 0, 0.5], ["F", "18f", 0.0117, 0.3822, 0.2471]], "relaxed_in": "r²SCAN", "starting_structure": "a calculated one from the Materials Project"}, "values": {"sites": {"Os": {"isomer_shift_mm_per_s": 0.27, "quadrupole_coupling_mm_per_s": -0.67, "Vzz_1e21_V_per_m2": -0.94, "asymmetry": 0.06, "Vzz_axis": "along c", "contact_hyperfine_field_T": null}}}, "ground_state": {"method": "r²SCAN", "program": "dft", "energy_above_hull_meV_per_atom": 0, "magnetic_order": "antiferromagnetic"}, "notes_on_the_results": {"notes": ["At Os the calculation gives a contact hyperfine field of size 137.0 T.", "By Löwdin's projections in the DFT code, Os's d orbitals hold 5.33 electrons, and dxy + dx²−y² − (dxz + dyz)/2 − dz² is 0.00, with z along the axis of Vzz. These counts move charge from anions to cations, so they compare only between sites with like neighbours, and to about 0.03 electron. A positive imbalance makes Vzz more positive, but uneven p orbitals, which aren't counted, often outweigh it.", "The remaining notes are on the crystal's structure and ground state.", "Without a U, the gap in r²SCAN of a compound with moments on an open d shell can be several times too narrow."]}, "run_times": {"this_property": ["r²SCAN single point with electric field gradients (16 atoms, 216 k-points, spin-polarised): 2.8 min on 4 vCPUs (Intel Xeon).", "r²SCAN single point (16 atoms, 216 k-points, spin-polarised): 32 s on 16 vCPUs (AMD EPYC).", "Together these used 20 vCPU-minutes."]}}